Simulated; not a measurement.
{"formula": "In2Pu2Br7", "space_group": "Cmmm", "property": "magnetic ground state among collinear orders", "method": {"name": "r²SCAN+rVV10", "program": "dft", "known_error": "On compounds of Ce, Yb and the actinides in our tests, it told rightly whether a magnet has a net moment or is an antiferromagnet in 29 of 41, and gave moments to 30 of 43 that have no magnetic order."}, "notes": ["The moments are spins alone, and a site's is that within a sphere whose radius is about 0.4 of its atom's shortest bond.", "The values with spin–orbit coupling rest on a further run, with no atom moved and the spins started along c. All the others leave it out. A small change in an actinide's spin doesn't show that the coupling matters little.", "The polarisation is averaged over about 0.1 eV.", "A partly filled 5f shell has several states in r²SCAN, and a calculation can end in one that is up to 0.1 eV per atom above the lowest, with another gap and another ranking of the magnetic orders. In our tests, r²SCAN's volumes for metals with moments on plutonium ran from 6% too small to 10% too large.", "The moments on plutonium are the spins alone, without the orbital moment, which opposes the spin and is usually as large or larger. The real moments on plutonium, and their order, may be quite different, and in many such metals they vanish. With five 5f electrons plutonium's real moment is about 1 μB at most, and with six it is zero, so a larger spin here doesn't mean a larger real moment.", "Without a U, r²SCAN+rVV10 can turn an insulating oxide or halide with moments into a metal.", "r²SCAN+rVV10 can give a metal moments that are too large, or that the real one lacks, and can choose the wrong order."], "caution": "Some of these results are doubtful; see the notes after them.", "values": {"magnetic_order": "ferromagnetic", "kind_of_order_is_decided_in_this_method": false, "net_moment_μB_per_formula_unit": 11.0, "magnetisation_T": 0.35, "site_moments_μB": {"Pu": 5.21}, "spin_polarisation_at_fermi_level_percent": 100, "whole_band_gap_of_the_insulating_spin_eV": 2.98, "with_spin_orbit": {"sizes_of_spin_moments_μB": {"Pu": 5.05}, "net_spin_moment_μB_per_formula_unit": 10.73}, "without_it_on_the_same_k_points": {"sizes_of_spin_moments_μB": {"Pu": 5.21}, "net_spin_moment_μB_per_formula_unit": 11.0}, "list_of_orders": [{"order": "parallel spins", "energy_meV_per_magnetic_atom": 0}, {"order": "spins opposed in none of the Pu–Pu pairs at 4.56 Å, none at 4.93 Å, none at 6.17 Å and all at 7.41 Å", "energy_meV_per_magnetic_atom": 0.3}, {"order": "spins opposed in none of the Pu–Pu pairs at 4.56 Å, all at 4.93 Å, all at 6.17 Å and none at 7.41 Å", "energy_meV_per_magnetic_atom": 5.4}, {"order": "spins opposed in none of the Pu–Pu pairs at 4.56 Å, all at 4.93 Å, all at 6.17 Å and all at 7.41 Å", "energy_meV_per_magnetic_atom": 5.5}]}, "structure": {"cell": {"a": 9.033, "b": 11.093, "c": 7.41}, "sites": [["In", "4g", 0.2845, 0, 0], ["Pu", "4j", 0, 0.222, 0.5], ["Br", "2c", 0.5, 0, 0.5], ["Br", "4k", 0, 0, 0.2571], ["Br", "8m", 0.25, 0.25, 0.2439]], "relaxed_in": "r²SCAN+rVV10", "starting_structure": "a calculated one from the Alexandria database"}, "ground_state": {"method": "r²SCAN+rVV10", "program": "dft", "energy_above_hull_meV_per_atom": 64}, "notes_on_the_results": {"notes": ["By their coarse meshes of k-points, the list's energies can be several meV off.", "The crystal's relaxation moved far from the starting structure.", "The crystal's relaxation began in space group C2/m with 11 atoms in the primitive cell, and ended within 0.03 Å of the higher symmetry of space group Cmmm.", "The magnetic order is undecided, since the lowest states are too close to rank with confidence. One of them has opposed spins and no net moment, and the values are for another. The pairs that Br bridges at over 140° are Pu–Br–Pu at 6.17 Å (180°).", "This is the lowest state found from 18 collinear starts. The list's distances and energies, per Pu, are from rougher runs with fewer k-points, on the structure relaxed from parallel spins. With the two compared states relaxed and with the full k-points, the best other state lies 0.3 meV per Pu higher. The list leaves out further states, from +10.2 up.", "It is a half-metal, with its gap in the minority spin. DFT can miss strong correlation in the 5f bands of plutonium, so the real states at the Fermi level may be quite different."]}}